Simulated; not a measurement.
{"formula": "Ce3Ru2In3", "space_group": "C2/m", "property": "electric field gradients and quadrupole couplings", "method": {"name": "r²SCAN", "program": "dft", "known_error": "In our tests on 74 crystals, none a known magnet or with a U, 83 quadrupole couplings lay typically 10% from the measured ones, but small ones can be far off, and in four salts with nearly degenerate d orbitals Fe's Mössbauer splittings were mostly 1.6 to 3 times too large."}, "notes": ["The gradients are for atoms at rest. Vzz is the tensor's principal value of largest size. A coupling is the size of eQVzz/h, for the isotope's tabulated quadrupole moment Q (Stone, IAEA, INDC(NDS)-0833, 2021). A site's number counts its element's sites in the structure's order.", "Spin–orbit coupling is left out, which can move the gradients at and beside Ce and In. In our tests it moved some heavy elements' by next to nothing, and Bi's in Bi₂Se₃ by over half.", "The gradients are those of the magnetic state, whose order, uneven filling of the orbitals or slight distortion can give a site a gradient or an asymmetry that the structure's symmetry forbids. Where it makes a site's atoms differ, the largest is given. An NQR line leaves out the hyperfine field of that order, which would split it.", "The remaining notes are on the crystal's structure and ground state.", "r²SCAN leaves the 4f electron of trivalent Ce at the Fermi level, which can make an insulator a metal. A partly filled 4f shell has several states in r²SCAN, and a calculation can end in one that is up to 0.1 eV per atom above the lowest.", "r²SCAN can give a metal moments that are too large, or that the real one lacks, and can choose the wrong order."], "caution": "Some of these results are doubtful; see the notes after them.", "values": {"sites": {"Ce1": {"Vzz_1e21_V_per_m2": null}, "Ce2": {"Vzz_1e21_V_per_m2": null}, "Ru": {"Vzz_1e21_V_per_m2": 23.3, "asymmetry": 0.25, "isotope": "101Ru", "quadrupole_coupling_size_MHz": 259, "highest_NQR_line_MHz": 76.9}, "In1": {"Vzz_1e21_V_per_m2": -11.1, "asymmetry": 0.58, "Vzz_axis": "along b", "isotope": "115In", "quadrupole_coupling_size_MHz": 206, "highest_NQR_line_MHz": 33.4}, "In2": {"Vzz_1e21_V_per_m2": 15.7, "asymmetry": 0.56, "Vzz_axis": "at 76° to its shortest bond (to Ru)", "isotope": "115In", "quadrupole_coupling_size_MHz": 294, "highest_NQR_line_MHz": 47.7}}}, "structure": {"cell": {"a": 16.544, "b": 4.868, "c": 4.923, "beta": 95.93}, "sites": [["Ce", "2a", 0, 0, 0], ["Ce", "4i", 0.1733, 0, 0.5638], ["Ru", "4i", 0.2098, 0, 0.138], ["In", "2d", 0, 0.5, 0.5], ["In", "4i", 0.3668, 0, 0.9695]], "relaxed_in": "r²SCAN", "starting_structure": "a calculated one from the Materials Project"}, "ground_state": {"method": "r²SCAN", "program": "dft", "energy_above_hull_meV_per_atom": 1, "magnetic_order": "ferromagnetic", "kind_of_order_is_decided_in_this_method": false}, "notes_on_the_results": {"notes": ["In 10²¹ V/m², Vzz comes out as +4.95 (asymmetry 0.85) at Ce1 and +20.3 (asymmetry 0.17) at Ce2. That isn't given as a value, since the f shell may be partly filled, and this calculation can't be relied on for which of its orbitals are filled.", "By Löwdin's projections, In1's p orbital along the axis of Vzz holds 0.88 electrons, and the two across it 0.67 each on average; In2's p orbital along the axis of Vzz holds 0.62 electrons, and the two across it 0.77 each on average. These counts move charge from anions to cations, so they compare only between sites with like neighbours, and to about 0.03 electron. In our tests such counts followed large changes of a gradient, but not always those of about 10%.", "At Ru, a coarser mesh of k-points may change the gradient by up to a quarter, or by 0.04 × 10²¹ V/m² where it is small.", "Where the asymmetry is near 1, Vzz's sign and axis say little.", "The remaining notes are on the crystal's structure and ground state.", "The magnetic order is undecided, since the lowest states are too close to rank with confidence."]}, "run_times": {"this_property": ["r²SCAN single point with electric field gradients, with its SCF unconverged (8 atoms, 2,080 k-points, spin-polarised): 11 min on 16 vCPUs (AMD EPYC).", "r²SCAN single point with electric field gradients (8 atoms, 2,080 k-points, spin-polarised): 14 min on 32 vCPUs (AMD EPYC).", "r²SCAN single point with electric field gradients (8 atoms, 972 k-points, spin-polarised): 10 min on 16 vCPUs (AMD EPYC).", "r²SCAN single point (8 atoms, 480 k-points, spin-polarised): 5.2 min on 16 vCPUs (AMD EPYC).", "Together these used 14 vCPU-hours."]}}